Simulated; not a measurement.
{"title": "NH₃ breaking the Si–O back bond of (*O)₃SiF, on amorphous SiO₂ with 4.1 OH per nm², at site 1", "sort": "cleavage of a back bond", "process": "chemical etching, by neutral molecules or atoms in a vacuum, with no ions, light or solvent", "equation": "(*O)₃SiF + NH₃(g) → (*O)₂SiF(NH₂) + *OH", "notation": "A star marks an atom that is bound to the rest of the solid, a dot a dangling bond, and (g) one molecule or atom in the gas.", "surface": "amorphous SiO₂ with 4.1 OH per nm². On the reacting Si atom, F took the place of OH. The values are those of this slab's site 1 alone, and a glass's other sites can differ widely, even with the same formula.", "molecules": ["NH₃, ammonia"], "series": [{"series": "A molecule breaks one of a surface atom's bonds (the proton's relay: none; the surface: amorphous SiO₂ with 4.1 OH per nm²; the site: 1; the bond: to *O (a back bond); the atom's end groups: F; the atom's bonds to the solid: 3)", "what_changes": "the etchant", "here": "NH₃"}, {"series": "A molecule breaks one of a surface atom's bonds (the etchant: NH₃; the proton's relay: none; the atom's end groups: F; the atom's bonds to the solid: 3; the kind of bond: one to the solid)", "what_changes": "the surface and its site", "here": "amorphous SiO₂ with 4.1 OH per nm²; site 1; (*O)₃SiF; bond to *O (a back bond)"}, {"series": "A molecule breaks one of a surface atom's bonds (the etchant: NH₃; the proton's relay: none; the surface: amorphous SiO₂ with 4.1 OH per nm²; the site: 1; the atom's end groups at first: F; the kind of bond: one to the solid; the earlier steps' gas: HF)", "what_changes": "the number of earlier steps on that atom", "here": "0, (*O)₃SiF, bond to *O (a back bond)"}], "method": {"slab": "The slab was cut from a glass that the learned potential PET-MAD-S 1.6 quenched from the melt, and that r²SCAN+rVV10 relaxed to zero stress. Its lower part is held, and the cut bonds there are capped with H or OH. That potential chose which silanols to condense, and annealed the top, and r²SCAN+rVV10 then chose among several forms. For this record DFT relaxed all but the 34 held atoms of the slab's 100 (Si₂₉H₁₁O₅₉F), in a periodic cell of 12.05 by 12.04 Å at 91° (1.45 nm²) that is 25 Å high. The cell's sides and the held atoms' places were set beforehand, with our DFT code, another plane-wave PAW code.", "dft": "Plane-wave PAW DFT in VASP 6.6.1, with a cutoff of 500 eV, the Γ point alone, Gaussian smearing of 0.01 eV and a dipole correction. Each gas is one molecule in a box, at the same cutoff. The PAW datasets are VASP's F_GW_new, H_GW, N_GW_new, O_GW_new and Si, whose projectors are applied in real space on slabs. Structures were converged on r²SCAN+rVV10's own forces, to 0.03 eV/Å unless a doubt says otherwise, by our optimiser, in which a learned potential only chooses the next point. Each energy is then a single point from a fresh start, with its total moment held at a whole number. Where a closed shell on a slab had orbitals that polarise easily, or a narrow gap, a start with opposed moments was tried too, and a triplet if that won, if the gap was narrow or, in r²SCAN+rVV10, if one atom had filled and empty levels close together. A molecule with a small gap was tried at other total moments. Other methods began from r²SCAN+rVV10's moments, and on a slab kept an open shell's total. The lowest state is given, and that search can miss a lower one. The values in HSE06-D3(BJ), rev-vdW-DF2 and RPBE are such single points on r²SCAN+rVV10's structures, and not those methods' own minima or saddles. RPBE has no dispersion term, so can put a state that dispersion binds, as it does a large adsorbed molecule, far too high. Short launches in RPBE start each run, seed its spins, and print the charges of r²SCAN+rVV10's orbitals, which they then hold still. Their energies and forces, of which VASP can warn, aren't used. HSE06's exact exchange is on VASP's coarser grid (PRECFOCK = Fast), which by an estimate puts about 1% of such cases off by 0.02 to 0.05 eV, or over 10% of a small value.", "search": "Paths were searched with the potential PET-MAD (PET-MAD-S 1.6, learned from r²SCAN without spin), with D3(BJ) added. From 3 choices of reacting atoms it relaxed 199 poses with the bonds half made, tried to climb from 28 of them to saddles, and drove the bonds from 16 other starts, and found 31 paths, repeats included. 5 of the lowest paths were then tried in DFT. The record gives one that runs downhill from the gas if there is one, and otherwise the lowest, preferring those without side reactions. Each saddle has a negative curvature in DFT, and was followed down on both sides. A lower path, or another reaction altogether, may exist. Any barrier between the gas and the path's start wasn't searched for in DFT. Beside those counts, a second search from 38 new starts, with another learned potential, offered DFT two further paths. The path that is given came from it. The lowest product was also sought by a second search, from new starts.", "clusters": "A value “on a cluster” is the slab's in HSE06-D3(BJ), plus the named method's less HSE06-D3(BJ)'s on H8FNO6Si2, which is cut from each structure around the reacting atoms, with H on its 4 cut bonds. A gas is its own cluster. Those runs are PySCF's, all-electron and scalar-relativistic (X2C), with density fitting and no counterpoise correction. The functionals are in x2c-TZVPPall with added diffuse functions, and the VV10 and rVV10 terms are evaluated on densities that were converged without them. CCSD(T) is on restricted Hartree–Fock orbitals in x2c-TZVPPall, with a frozen core, and without the empty natural orbitals that MP2 and HSE06 hardly fill. MP2 adds those orbitals and the step to x2c-QZVPPall with diffuse functions, without extrapolating. Whatever the cluster leaves out, such as most of a molecule's binding by dispersion, stays the hybrid's. As a test of the cut, the change from r²SCAN+rVV10 to HSE06-D3(BJ) in the barrier differs by 0.08 eV between cluster and slab, or 8% of that value. In six steps of deposition, ωB97M-V's values on a cluster lay a mean 0.07 eV (6%) from its values on the whole slab in our DFT code, mostly binding more, and 0.19 eV (25%) for one adsorption.", "zero_point_terms": "They are harmonic, from the vibrations of 10 atoms at and around the reacting bonds, with all the others held. DFT's are from central differences of 0.03 Å, which soften the turning of an X–H, so that a free H₂'s or HF's reads up to about 200i cm⁻¹. "}, "known_errors": ["Where 17 saddles from the same search were set against experiments, mostly for small molecules on silicon and metals, r²SCAN+rVV10's energy from the gas was off by 0.38 eV on average (70% of their mean size), and too low in 16. Against seven measured activation energies of eliminations from silanes, halodisilanes and germanes in the gas, r²SCAN+rVV10 with zero-point terms was off by 0.18 eV on average (8%), and missed our mark on the changes between like reactions (0.28 eV off, or about 100% of their mean size). On those molecules ωB97M-V (7%) and CCSD(T) (5%) met our marks. The highest step of one atom's removal didn't predict the measured activation energies of eight whole etches of Si and SiO₂, and missed our mark. Three of those, all by halogens or their atoms, had a stage for which no path to a stable product was found, and the other five were off by 0.8 eV on average (about 80%). These checks, and any counts of repeated searches, are from calculations in our DFT code, another code. The quickest 26 of 28 steps that were searched afresh in both codes had the same sort of outcome, though in one a search found only a part of the path. Their r²SCAN+rVV10 barriers and other energies differed by a mean 0.018 eV (under 2%), and by at most 0.05 eV but for two reaction energies (0.13 and 0.28 eV), whose searches probably found different products. The other 2 weren't compared.", "In a random 44 steps with a whole barrier, a harder search from another seed moved that by a mean 0.04 eV (3%), and lowered no highest saddle by over 0.05 eV, but in two it found only a barrier 0.3 or 0.5 eV (5 or 48%) higher. Of eight with a partial or stray path, it lowered one by 1.05 eV (75% of those barriers' mean). Of 11 with no barrier, it gave a saddle in one. ", "Energies are electronic ones, extrapolated to no smearing, with no zero-point, thermal or entropy terms and no spin–orbit coupling. They hold for this slab and coverage, and the slab's size wasn't varied for this case."], "doubts": ["This is one patch of 1.5 nm² of one glass, whose sites differ from each other and from other patches'. It has strained small rings, and hollows about 5 Å deep.", "Some of these results are doubtful; see the notes after them."], "reacting_bonds": {"mechanism_searched": "The reacting Si atom gains NH₂, and the O atom from which it parts gains H.", "site_and_mechanism": "directly", "bonds_to_form": ["Si74–N101", "O78–H102"], "bonds_to_break": ["N101–H102", "Si74–O78"]}, "outcome": "Two saddles were found on the path.", "values": [{"quantity": "barrier", "definition": "The energy of saddle 2 less that of the adsorbed complex. It's the path's largest rise from a minimum to a later saddle. The path itself starts 0.50 eV above the latter, and no barrier between those two was calculated.", "eV": {"r²SCAN+rVV10": 1.09, "CCSD(T) on a cluster": 1.18, "HSE06-D3(BJ)": 1.08, "rev-vdW-DF2": 1.04, "RPBE": 1.05, "ωB97M-V on a cluster": 1.07}, "agreement": "The slab's 3 methods with dispersion span 0.05 eV, or 5% of r²SCAN+rVV10's value.", "zero_point_term_to_add_eV": {"r²SCAN+rVV10": 0.01}}, {"quantity": "saddle's energy from the gas", "definition": "The energy of saddle 2 less that of the reactants apart. It's negative where the saddle lies below the gas's level.", "eV": {"r²SCAN+rVV10": 0.39, "CCSD(T) on a cluster": 0.52, "HSE06-D3(BJ)": 0.41, "rev-vdW-DF2": 0.34, "RPBE": 0.74, "ωB97M-V on a cluster": 0.41}, "agreement": "The slab's 3 methods with dispersion agree on the sign, and span 0.07 eV, or 18% of r²SCAN+rVV10's value. RPBE, without dispersion, has the same sign as r²SCAN+rVV10.", "zero_point_term_to_add_eV": {"r²SCAN+rVV10": 0.12}}, {"quantity": "reverse barrier", "definition": "The energy of saddle 2 less that of the path's end. It's the largest such rise on the way back from the path's end.", "eV": {"r²SCAN+rVV10": 1.07, "CCSD(T) on a cluster": 1.14, "HSE06-D3(BJ)": 1.16, "rev-vdW-DF2": 1.04, "RPBE": 1.25, "ωB97M-V on a cluster": 1.09}, "agreement": "The slab's 3 methods with dispersion span 0.12 eV, or 11% of r²SCAN+rVV10's value.", "zero_point_term_to_add_eV": {"r²SCAN+rVV10": 0.03}}, {"quantity": "adsorption energy", "definition": "The energy of the adsorbed complex less that of the reactants apart. It's negative where the gas binds, before it reacts. Only places near the reacting sites were searched.", "eV": {"r²SCAN+rVV10": -0.7, "CCSD(T) on a cluster": -0.65, "HSE06-D3(BJ)": -0.67, "rev-vdW-DF2": -0.7, "RPBE": -0.31, "ωB97M-V on a cluster": -0.66}, "agreement": "The slab's 3 methods with dispersion agree on the sign, and span 0.03 eV, or 4% of r²SCAN+rVV10's value. RPBE, without dispersion, has the same sign as r²SCAN+rVV10.", "zero_point_term_to_add_eV": {"r²SCAN+rVV10": 0.1}}, {"quantity": "reaction energy", "definition": "The energy of the path's end less that of the reactants apart. It's negative where the step releases energy. The product is the minimum in which this path ends, and may not be the lowest.", "eV": {"r²SCAN+rVV10": -0.68, "CCSD(T) on a cluster": -0.62, "HSE06-D3(BJ)": -0.75, "rev-vdW-DF2": -0.7, "RPBE": -0.51, "ωB97M-V on a cluster": -0.68}, "agreement": "The slab's 3 methods with dispersion agree on the sign, and span 0.07 eV, or 10% of r²SCAN+rVV10's value. RPBE, without dispersion, has the same sign as r²SCAN+rVV10.", "zero_point_term_to_add_eV": {"r²SCAN+rVV10": 0.08}}, {"quantity": "reaction energy to the lowest product found", "definition": "The same equation's energy, to the lowest product of a separate search over sites and conformers, which a learned potential proposed and DFT relaxed. No path to that product was calculated. This case's series take this value. Its route or site: directly. In it Si74 is bonded to F100, O77, O63 and N101; O78 is bonded to H102 and Si71; N101 is bonded to H104, H103 and Si74; H102 is bonded to O78.", "eV": {"r²SCAN+rVV10": -0.74, "HSE06-D3(BJ)": -0.81, "rev-vdW-DF2": -0.76, "RPBE": -0.56}, "agreement": "The slab's 3 methods with dispersion agree on the sign, and span 0.07 eV, or 9% of r²SCAN+rVV10's value. RPBE, without dispersion, has the same sign as r²SCAN+rVV10."}], "rate_constants": {"about": "log₁₀ of rates in s⁻¹ over one saddle at one site, by harmonic transition-state theory. Each takes its method's energies, and r²SCAN+rVV10's quantum vibrations of the atoms that the zero-point terms cover, with those under 50 cm⁻¹ raised to that. The spread is that of the methods with dispersion. It isn't the whole error, since tunnelling, other paths, anharmonic motion and the other atoms' entropy are left out. None is given where a barrier is too low for the theory, or from a molecule that the method binds by under 3kT. They haven't been checked against measurements, and aren't rates of growth or etching.", "tables": [{"of": "From the gas over saddle 2. It's for a free site and an ideal gas at 1 Torr, and holds while adsorbed molecules mostly desorb again. None is given where they would mostly fill the site.", "rates": [{"celsius": 25, "log10_per_second": {"r²SCAN+rVV10": null, "CCSD(T) on a cluster": -8.8, "HSE06-D3(BJ)": -6.9, "rev-vdW-DF2": null, "RPBE": -12.5, "ωB97M-V on a cluster": -6.8}}, {"celsius": 250, "log10_per_second": {"r²SCAN+rVV10": -3.0, "CCSD(T) on a cluster": -4.3, "HSE06-D3(BJ)": -3.3, "rev-vdW-DF2": -2.6, "RPBE": -6.5, "ωB97M-V on a cluster": -3.2}, "spread_in_decades": 1.7}, {"celsius": 600, "log10_per_second": {"r²SCAN+rVV10": -1.1, "CCSD(T) on a cluster": -1.9, "HSE06-D3(BJ)": -1.2, "rev-vdW-DF2": -0.8, "RPBE": -3.2, "ωB97M-V on a cluster": -1.2}, "spread_in_decades": 1.1}]}, {"of": "From the adsorbed complex over saddle 2. The molecule can desorb instead, so this doesn't rank gases by how readily they react.", "rates": [{"celsius": 25, "log10_per_second": {"r²SCAN+rVV10": -6.6, "CCSD(T) on a cluster": -8.1, "HSE06-D3(BJ)": -6.5, "rev-vdW-DF2": -5.8, "RPBE": -6.0, "ωB97M-V on a cluster": -6.2}, "spread_in_decades": 2.3}, {"celsius": 250, "log10_per_second": {"r²SCAN+rVV10": 1.3, "CCSD(T) on a cluster": 0.4, "HSE06-D3(BJ)": 1.4, "rev-vdW-DF2": 1.7, "RPBE": 1.6, "ωB97M-V on a cluster": 1.5}, "spread_in_decades": 1.3}, {"celsius": 600, "log10_per_second": {"r²SCAN+rVV10": 5.4, "CCSD(T) on a cluster": 4.9, "HSE06-D3(BJ)": 5.5, "rev-vdW-DF2": 5.7, "RPBE": null, "ωB97M-V on a cluster": 5.5}, "spread_in_decades": 0.8}]}, {"of": "Backwards from the path's end over saddle 2.", "rates": [{"celsius": 25, "log10_per_second": {"r²SCAN+rVV10": -6.3, "CCSD(T) on a cluster": -7.5, "HSE06-D3(BJ)": -7.7, "rev-vdW-DF2": -5.8, "RPBE": -9.3, "ωB97M-V on a cluster": -6.6}, "spread_in_decades": 1.9}, {"celsius": 250, "log10_per_second": {"r²SCAN+rVV10": 1.8, "CCSD(T) on a cluster": 1.1, "HSE06-D3(BJ)": 1.0, "rev-vdW-DF2": 2.1, "RPBE": 0.1, "ωB97M-V on a cluster": 1.6}, "spread_in_decades": 1.1}, {"celsius": 600, "log10_per_second": {"r²SCAN+rVV10": 6.1, "CCSD(T) on a cluster": 5.6, "HSE06-D3(BJ)": 5.6, "rev-vdW-DF2": 6.2, "RPBE": 5.0, "ωB97M-V on a cluster": 6.0}, "spread_in_decades": 0.6}]}]}, "notes": ["Where two minima follow each other on the path, the saddle between them wasn't located. They can differ in conformation or in bonding."], "states": {"about": "All of these are r²SCAN+rVV10's, unless a key names another method. An atom's number is its place in the cell, and a bonded neighbour is any atom within about 1.3 times the sum of the covalent radii, which at a saddle can be a mere contact. Energies count from the surface before the step, with any arriving gas far away. An imaginary wavenumber is from DFT's curvature along a direction that the optimiser's model gave, so its size is roughly a lower limit. Stiff vibrations are the harmonic ones above 1300 cm⁻¹, of the atoms around the reacting bonds alone. A slab's gap and edges are those of the whole thin slab at its k-points, surface states and underside included, so they aren't the material's own. Where a molecule has no bound empty level, its LUMO is a state of its box. The dipole is the whole cell's, and is positive where its positive end is on top. Bader's charges are from VASP's smooth valence density, in basins that critic2 found, and in tests lay up to 0.23 e from those of our DFT code (about 6% of Si's, and 10% of H's). ", "in_order": [{"state": "the surface before the step", "is": "a minimum", "lengths_Å": {"Si74–O78": 1.61}, "bonded_neighbours_Å": {"Si74": "F100 1.58, O77 1.60, O78 1.61, O63 1.63", "O78": "Si74 1.61, Si71 1.63"}, "bader_charges_e": {"Si74": 3.26, "O78": -1.64}, "gap_eV": {"r²SCAN+rVV10": 6.19, "HSE06-D3(BJ)": 7.32}, "band_edges_from_the_vacuum_eV": {"r²SCAN+rVV10": {"highest_filled": -8.21, "lowest_empty": -2.02}, "HSE06-D3(BJ)": {"highest_filled": -9.17, "lowest_empty": -1.85}}, "dipole_e_Å": -0.59, "angles_deg": {"Si74–O78–Si71": 154}}, {"state": "the arriving gas", "is": "a molecule of NH₃", "lengths_Å": {"N101–H102": 1.01}, "stiff_vibrations_per_cm": [1663, 1665, 3449, 3570, 3574], "bonded_neighbours_Å": {"N101": "H103 1.01, H102 1.01, H104 1.01", "H102": "N101 1.01"}, "bader_charges_e": {"N101": -1.23, "H102": 0.41}, "homo_lumo_gap_eV": {"r²SCAN+rVV10": 6.21, "HSE06-D3(BJ)": 6.75}}, {"state": "the adsorbed complex", "is": "a minimum off the path, the lowest that was found with the gas whole, which may lie at another site", "energy_eV": -0.7, "lengths_Å": {"N101–H102": 1.02, "N101–H99": 1.61, "H104–O92": 2.22}, "stiff_vibrations_per_cm": [1652, 1669, 3414, 3526, 3559], "bonded_neighbours_Å": {"O92": "H93 0.96, Si71 1.63", "H99": "O98 1.03", "N101": "H103 1.01, H102 1.02, H104 1.02", "H102": "N101 1.02", "H104": "N101 1.02"}, "bader_charges_e": {"O92": -1.46, "H99": 0.67, "N101": -1.28, "H102": 0.44, "H104": 0.49, "sum over the atoms from the gas": 0.09}, "gap_eV": {"r²SCAN+rVV10": 6.0, "HSE06-D3(BJ)": 7.0}, "dipole_e_Å": -0.39}, {"state": "the path's start", "is": "a minimum", "energy_eV": -0.2, "lengths_Å": {"Si74–N101": 3.3, "O78–H102": 2.82, "N101–H102": 1.02, "Si74–O78": 1.61}, "other_bonds_since_the_reactants": "Si71–N101 formed"}, {"state": "saddle 1", "is": "a saddle", "energy_eV": 0.02, "lengths_Å": {"Si74–N101": 2.68, "O78–H102": 2.89, "N101–H102": 1.01, "Si74–O78": 1.64}, "angles_deg": {"H102–N101–Si74": 101, "O78–Si74–N101": 75, "N101–H102–O78": 72, "Si74–O78–H102": 79}, "stiff_vibrations_per_cm": [1649, 1679, 3410, 3526, 3564], "bonded_neighbours_Å": {"Si74": "F100 1.58, O77 1.63, O63 1.64, O78 1.64", "O78": "Si71 1.63, Si74 1.64", "N101": "H104 1.01, H102 1.01, H103 1.02", "H102": "N101 1.01"}, "bader_charges_e": {"Si74": 3.25, "O78": -1.64, "N101": -1.34, "H102": 0.42, "sum over the atoms from the gas": 0.04}, "gap_eV": {"r²SCAN+rVV10": 5.24, "HSE06-D3(BJ)": 6.21}, "dipole_e_Å": -0.29}, {"state": "intermediate 1", "is": "a minimum", "energy_eV": -0.3, "lengths_Å": {"Si74–N101": 1.97, "O78–H102": 2.6, "N101–H102": 1.02, "Si74–O78": 1.71}}, {"state": "intermediate 2", "is": "a minimum", "energy_eV": -0.14, "lengths_Å": {"Si74–N101": 1.92, "O78–H102": 2.38, "N101–H102": 1.02, "Si74–O78": 1.75}}, {"state": "saddle 2", "is": "a saddle", "energy_eV": 0.39, "lengths_Å": {"Si74–N101": 1.83, "O78–H102": 1.96, "N101–H102": 1.03, "Si74–O78": 2.43}, "angles_deg": {"H102–N101–Si74": 110, "O78–Si74–N101": 72, "N101–H102–O78": 113, "Si74–O78–H102": 65}, "stiff_vibrations_per_cm": [1341, 1614, 1627, 3099, 3338, 3487], "bonded_neighbours_Å": {"Si74": "O77 1.59, O63 1.60, F100 1.62, N101 1.83", "O78": "Si71 1.58", "N101": "H103 1.02, H102 1.03, H104 1.04, Si74 1.83", "H102": "N101 1.03"}, "bader_charges_e": {"Si74": 3.21, "O78": -1.55, "N101": -1.55, "H102": 0.54, "sum over the atoms from the gas": 0.07}, "gap_eV": {"r²SCAN+rVV10": 5.64, "HSE06-D3(BJ)": 6.61}, "dipole_e_Å": 0.02}, {"state": "the path's end", "is": "a minimum", "energy_eV": -0.68, "lengths_Å": {"Si74–N101": 1.72, "O78–H102": 1.01, "N101–H102": 1.7, "Si74–O78": 3.67}, "stiff_vibrations_per_cm": [1595, 2900, 3434, 3522], "bonded_neighbours_Å": {"Si74": "F100 1.58, O77 1.61, O63 1.61, N101 1.72", "O78": "H102 1.01, Si71 1.62", "N101": "H103 1.02, H104 1.02, Si74 1.72", "H102": "O78 1.01"}, "bader_charges_e": {"Si74": 3.23, "O78": -1.5, "N101": -1.67, "H102": 0.67, "sum over the atoms from the gas": -0.02}, "gap_eV": {"r²SCAN+rVV10": 6.2, "HSE06-D3(BJ)": 7.18}, "dipole_e_Å": -0.27}]}, "structures": {"about": "Positions in Å of the reacting groups and the atoms that hold them, with the vacuum along +z. The minima and saddles are r²SCAN+rVV10's. The slab is periodic in its plane, so two bonded atoms may be printed a cell apart.", "the path's start": "O63 7.15 2.75 13.55; Si71 10.37 0.81 14.67; Si74 7.38 1.74 14.80; O77 6.18 0.69 14.92; O78 8.73 0.86 14.84; F100 7.31 2.65 16.11; N101 10.42 2.55 15.80; H102 10.18 2.33 16.76; H103 9.83 3.33 15.51; H104 11.36 2.92 15.80", "saddle 1": "O63 7.29 2.80 13.60; Si71 10.32 0.58 14.48; Si74 7.52 1.78 14.87; O77 6.23 0.78 14.81; O78 8.74 0.68 14.83; F100 7.21 2.54 16.22; N101 9.66 3.10 15.78; H102 9.80 2.64 16.67; H103 9.15 3.96 15.95; H104 10.58 3.36 15.45", "saddle 2": "O63 7.06 2.87 13.45; Si71 10.19 0.52 14.46; Si74 6.81 2.20 14.89; O77 6.04 0.82 14.97; O78 8.64 0.61 14.73; F100 5.74 3.22 15.53; N101 8.04 2.60 16.19; H102 8.85 1.98 16.11; H103 7.62 2.49 17.12; H104 8.28 3.61 16.09", "the path's end": "O63 6.84 3.08 13.33; Si71 10.69 0.34 14.57; Si74 6.52 2.48 14.79; O77 6.05 0.94 14.71; O78 9.38 0.30 15.51; F100 5.30 3.31 15.37; N101 7.88 2.51 15.84; H102 8.89 1.17 15.62; H103 7.64 2.27 16.80; H104 8.33 3.43 15.87"}, "notes_on_the_results": {"doubts": ["The search met a form of the surface 0.20 eV below the one that it began from, and energies count from the lower. A state that doesn't share that form may be too high by about as much.", "The path's start lies 0.50 eV above the adsorbed complex. No path up to it was converged, so a higher saddle may lie there."]}, "run_times": ["search for the lowest product with the learned potential PET-MAD and D3(BJ) (104 atoms): 724 s on 16 vCPUs (AMD EPYC).", "search for the step's paths with the learned potential PET-MAD and D3(BJ) (104 atoms): 9,500 s on 16 vCPUs (AMD EPYC).", "starts for a second search with the learned potential PET-MAD and D3(BJ) (104 atoms): 523 s on 8 vCPUs (AMD EPYC).", "searches for saddles and their ends with a learned potential, and not DFT (104 atoms): 139 s on one shared H100.", "single points on a second search's paths with the learned potential PET-MAD and D3(BJ) (104 atoms): 214 s on 4 vCPUs (AMD EPYC).", "first guesses at the step's saddles with the learned potential PET-MAD and D3(BJ) (104 atoms): 429 s on 16 vCPUs (AMD EPYC).", "relaxations with a learned potential, and not DFT (104 atoms): 52 s on one shared H100.", "checks of the proposed structures with the learned potential PET-MAD and D3(BJ) (104 atoms): 43 s on 8 vCPUs (AMD EPYC).", "single points of a molecule or a capped cluster in HSE06-D3(BJ), ωB97M-V, r²SCAN+rVV10, in a triple-zeta basis, in PySCF, 6 runs (4 to 18 atoms): 16 to 153 s each on 8 vCPUs (AMD EPYC).", "CCSD(T) of a molecule or a capped cluster in a triple-zeta basis, with MP2 in a quadruple-zeta one, in PySCF, 5 runs (14 to 18 atoms): 380 to 1,566 s each on 16 vCPUs (AMD EPYC, Intel Xeon).", "CCSD(T) of a molecule or a capped cluster in a triple-zeta basis, with MP2 in a quadruple-zeta one, in PySCF (4 atoms): 10 s on 8 vCPUs (AMD EPYC)."]}